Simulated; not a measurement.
{"material": "amorphous SiO₂/largely crystalline HfO₂ with an oxide layer of Sn, at 10.9×10¹⁴ cations/cm²", "family": "thinner and thicker dipole layers between amorphous silica and largely crystalline hafnia", "design": {"dopant": "Sn", "codopant": null, "share": 50, "cations": 12}, "added_cations_1e14_per_cm2": {"Sn": 10.88}, "method": "Learned potentials made this structure. NEP89 quenched the two films, and PET-MAD relaxed them, and then, with every mass set to 25 u, melted the middle of the stack at 5000 K, held it at 3200 K for 4.5 ps, cooled it to 1400 K in 9 ps and then to 100 K, and relaxed it. r²SCAN at 500 eV (PAW, Γ point, dipole correction) then relaxed it for up to 12 steps, towards 0.12 eV/Å. Atoms tagged 0 stayed where the potentials put them, and those tagged 2 moved as one body. The undoped stacks' and crystalline oxides' values were calculated beforehand in the DFT code, with the same PAW files. A threshold shift is the vacuum step of a blank, which is the same stack with a layer of HfO₂, less this stack's. The blank's layer has as many cations as this one. What HSE06 adds to the blank is taken from a blank with eight. No cell was tested for whether bonds still join the silica to the hafnia.", "check_against_measurements": "At this dose the method failed its check. With La, Al and Y, mean shifts from the blank were 0.37 V off, where predicting no shift gives 0.29, though the three came out in the measured order. From the stack with no layer, which wasn't the check's zero, they were 0.20 V off. The measured values were interpolated or scaled from other doses, and the other elements and quantities are unchecked at this one. No measured shift was compared for Sn.", "limits": "There is no silicon channel, gate metal or fixed charge, and the layer was put at the interface by hand. The potentials have no explicit long-range electrostatics. PET-MAD's energies favour large dipoles more than r²SCAN's do, so it probably exaggerates differences between layers. The slab's free faces can set its gap. The melt's height is fixed by an assumed volume for each oxide, which the added thickness mostly repeats.", "note": "This is one small glass. Its step scatters from glass to glass by 0.6 to 1.2 V, depending on the layer, so only the mean of many is a prediction. A state's shares are as the DFT code divides it among the atoms, and another division would give other shares.", "zero_of_the_shifts": "The blank only adds HfO₂ to HfO₂, which should shift nothing, yet its vacuum step lies 0.41 ± 0.05 V from that of the stack with no layer, for an unknown cause. So the zero of these shifts is unsure by about that much, and those from the blank were mostly more negative than the measured ones.", "threshold_shift_of_all_cells_V": {"mean": 0.073, "standard_error": 0.07, "cells": 122, "mean_from_the_stack_with_no_layer": 0.473}, "r2SCAN": {"vacuum_step_hafnia_less_silica_eV": -1.789, "slab_gap_eV": 2.658, "highest_filled_state_shares": {"O": 0.96, "Si": 0.0, "Hf": 0.04, "Sn": 0.0}, "lowest_empty_state_shares": {"O": 0.6, "Si": 0.03, "Hf": 0.03, "Sn": 0.34}, "threshold_shift_V": 0.331, "largest_force_left_eV_per_angstrom": 0.111, "dopants": {"Sn": {"effective_coordination_number": 5.31, "oxygen_bond_angstrom": 2.058, "share_of_its_oxygens_on_Si": 0.29, "share_of_its_oxygens_on_Hf": 0.55}}, "Si_O_Si_bridges": 42, "oxygens_on_one_Si": 12, "O_O_bonds": 0}, "structure_from_the_learned_potentials": {"cell_angstrom": [10.5, 10.5, 31.0], "elements": "O O O O O O O O O Si O O Si Si O Si Si Si O O O O O O O Si O O O O O Si O O O O O O O O O O Si Si Si O Si O O O Si O O O Si Si O O Si Si Si O Si O Si Si O O Si O Si Si O Hf O O O O O O O Hf Hf O O O Hf Hf O Hf O O O Hf Hf O Hf O O O Hf O O O O O O Hf O O O O Hf O O Hf O Hf Hf O O O O Hf O Hf O O O O O Hf O Hf Hf O Hf Hf O Hf O Hf O O Sn O O O O O Sn Sn O O O Sn O O Sn O Sn O O O O Sn O O O O O Sn Sn O O O Sn Sn O Sn", "tags": "100100010010101110101101110110001101111000110010000000101110111110110000222121121221112121122211111112121211212221111122122112111222221221222122111111111111111111111111111111111111", "positions_angstrom": [[2.74, 2.793, 10.279], [7.977, 2.748, 7.098], [0.426, 9.484, 7.681], [2.967, 10.253, 13.022], [2.584, 2.646, 5.971], [4.185, 0.449, 6.432], [9.515, 9.741, 5.494], [1.425, 5.782, 9.942], [2.039, 4.202, 7.997], [7.746, 1.691, 8.294], [8.817, 8.079, 12.084], [6.371, 1.012, 7.837], [2.669, 1.286, 9.709], [0.568, 9.525, 6.054], [4.837, 4.04, 10.981], [5.314, 5.168, 9.935], [1.658, 5.95, 11.518], [9.56, 9.828, 8.468], [6.522, 10.227, 10.47], [1.297, 8.131, 5.557], [8.616, 6.133, 10.338], [4.168, 0.704, 9.822], [8.597, 4.931, 5.857], [1.979, 1.917, 18.387], [7.569, 2.031, 9.905], [3.406, 3.519, 11.564], [0.085, 3.268, 6.469], [6.655, 0.387, 19.9], [5.489, 6.498, 10.873], [8.351, 9.051, 7.713], [9.152, 0.88, 8.298], [5.559, 10.349, 7.09], [3.75, 2.748, 12.925], [2.822, 7.05, 11.697], [2.138, 6.81, 7.732], [1.699, 0.569, 10.807], [9.76, 9.317, 9.973], [6.504, 1.637, 12.385], [2.276, 4.574, 12.055], [9.245, 4.48, 8.441], [2.243, 1.184, 8.123], [7.773, 6.522, 7.808], [9.112, 6.497, 11.839], [4.393, 7.457, 11.628], [9.147, 3.828, 6.932], [1.614, 5.299, 5.674], [4.207, 6.992, 14.57], [8.038, 7.598, 5.471], [1.598, 0.23, 5.721], [6.657, 4.666, 9.068], [1.607, 3.85, 6.479], [4.051, 5.562, 8.991], [10.165, 6.702, 6.837], [6.602, 9.758, 5.95], [7.305, 0.98, 11.148], [1.216, 6.734, 6.397], [0.405, 9.615, 12.425], [6.133, 9.962, 14.668], [5.08, 9.879, 9.845], [2.69, 1.112, 6.554], [6.429, 9.796, 16.336], [10.059, 2.229, 16.894], [9.529, 9.452, 11.574], [4.378, 8.824, 10.808], [1.551, 0.29, 12.428], [8.066, 5.465, 8.988], [5.463, 6.879, 15.579], [8.648, 0.298, 11.78], [8.619, 6.443, 6.435], [5.19, 9.317, 8.322], [2.451, 5.576, 8.745], [8.099, 9.102, 6.101], [5.532, 3.9, 23.712], [4.062, 7.401, 25.099], [2.766, 2.154, 25.474], [4.129, 2.113, 21.279], [5.209, 9.151, 25.524], [4.181, 9.142, 21.809], [4.226, 4.17, 19.492], [8.062, 3.902, 23.522], [4.564, 1.984, 18.132], [6.648, 5.651, 24.002], [1.398, 2.154, 23.999], [1.661, 3.956, 19.908], [6.95, 5.831, 21.635], [1.904, 9.328, 18.045], [1.399, 9.153, 23.997], [0.305, 5.591, 20.17], [10.46, 2.151, 25.526], [0.542, 8.946, 19.826], [8.275, 5.394, 15.877], [2.767, 9.156, 25.471], [2.766, 5.657, 25.473], [4.062, 0.401, 25.102], [8.294, 3.865, 21.371], [6.76, 3.816, 19.937], [3.02, 3.928, 21.393], [4.027, 10.39, 19.7], [3.24, 8.28, 15.099], [9.724, 9.085, 18.122], [2.865, 0.294, 21.433], [2.812, 7.403, 23.514], [1.705, 7.254, 19.891], [5.207, 5.65, 25.524], [1.272, 0.313, 20.178], [8.016, 5.654, 25.478], [9.661, 3.888, 19.841], [0.222, 5.496, 16.385], [0.282, 3.903, 23.712], [6.969, 9.17, 21.922], [0.283, 7.403, 23.711], [10.46, 9.152, 25.524], [9.313, 7.402, 25.104], [9.297, 1.019, 19.335], [9.482, 2.123, 21.631], [5.568, 2.166, 19.926], [9.446, 5.619, 21.693], [9.205, 0.505, 17.378], [4.061, 3.9, 25.102], [8.062, 0.402, 23.52], [9.686, 7.329, 19.957], [8.018, 2.154, 25.479], [8.063, 7.401, 23.52], [0.432, 2.22, 20.074], [9.714, 5.98, 18.009], [6.649, 2.153, 24.004], [1.681, 9.016, 21.826], [1.672, 2.191, 21.838], [6.918, 2.146, 21.833], [2.812, 0.403, 23.516], [5.534, 0.403, 23.712], [9.315, 0.401, 25.103], [0.283, 0.402, 23.708], [1.397, 5.654, 23.998], [3.073, 7.348, 21.416], [5.209, 2.151, 25.529], [6.65, 9.152, 24.002], [8.273, 0.512, 21.302], [5.536, 7.401, 23.711], [9.312, 3.902, 25.106], [8.018, 9.155, 25.477], [8.375, 7.53, 21.474], [2.809, 3.903, 23.518], [10.459, 5.653, 25.527], [5.606, 9.157, 20.354], [6.7, 5.992, 18.187], [4.814, 1.64, 14.999], [0.211, 6.289, 12.129], [7.336, 0.681, 16.527], [10.458, 4.1, 14.842], [6.304, 5.283, 16.339], [8.361, 7.464, 18.159], [1.008, 1.539, 13.335], [6.388, 3.828, 14.7], [0.54, 7.296, 15.72], [3.047, 3.564, 17.847], [8.593, 2.23, 14.332], [8.29, 5.51, 12.819], [6.707, 1.613, 14.36], [1.657, 5.618, 21.863], [1.352, 9.004, 16.138], [4.824, 7.621, 13.181], [10.461, 10.444, 15.784], [4.573, 4.254, 16.586], [4.212, 5.573, 21.605], [4.039, 10.218, 14.662], [1.764, 5.039, 17.443], [9.48, 9.373, 21.279], [2.546, 0.216, 15.919], [4.911, 9.864, 16.906], [7.247, 7.99, 19.762], [3.967, 3.589, 14.699], [3.292, 0.376, 17.887], [4.64, 7.414, 19.912], [7.374, 8.604, 16.823], [3.498, 5.557, 14.363], [8.496, 4.227, 14.261], [0.585, 2.059, 15.19], [2.372, 2.948, 15.771], [5.652, 5.627, 20.025]]}, "structure_after_r2SCAN": {"cell_angstrom": [10.5, 10.5, 31.0], "elements": "O O O O O O O O O Si O O Si Si O Si Si Si O O O O O O O Si O O O O O Si O O O O O O O O O O Si Si Si O Si O O O Si O O O Si Si O O Si Si Si O Si O Si Si O O Si O Si Si O Hf O O O O O O O Hf Hf O O O Hf Hf O Hf O O O Hf Hf O Hf O O O Hf O O O O O O Hf O O O O Hf O O Hf O Hf Hf O O O O Hf O Hf O O O O O Hf O Hf Hf O Hf Hf O Hf O Hf O O Sn O O O O O Sn Sn O O O Sn O O Sn O Sn O O O O Sn O O O O O Sn Sn O O O Sn Sn O Sn", "tags": "100100010010101110101101110110001101111000110010000000101110111110110000222121121221112121122211111112121211212221111122122112111222221221222122111111111111111111111111111111111111", "positions_angstrom": [[2.706, 2.762, 10.264], [7.977, 2.748, 7.098], [0.426, 9.484, 7.681], [3.0, 10.095, 12.903], [2.584, 2.646, 5.971], [4.185, 0.449, 6.432], [9.515, 9.741, 5.494], [1.456, 5.772, 9.964], [2.039, 4.202, 7.997], [7.746, 1.691, 8.294], [8.823, 8.036, 12.09], [6.371, 1.012, 7.837], [2.686, 1.259, 9.688], [0.568, 9.525, 6.054], [4.812, 4.032, 10.963], [5.313, 5.152, 9.921], [1.691, 5.914, 11.539], [9.56, 9.828, 8.468], [6.53, 10.19, 10.469], [1.297, 8.131, 5.557], [8.642, 6.127, 10.328], [4.197, 0.712, 9.829], [8.597, 4.931, 5.857], [2.093, 1.773, 18.22], [7.575, 2.013, 9.909], [3.393, 3.476, 11.534], [0.085, 3.268, 6.469], [6.744, 0.255, 19.683], [5.526, 6.475, 10.852], [8.351, 9.051, 7.713], [9.152, 0.88, 8.298], [5.559, 10.349, 7.09], [3.768, 2.64, 12.846], [2.88, 6.982, 11.745], [2.138, 6.81, 7.732], [1.72, 0.482, 10.737], [9.752, 9.279, 9.962], [6.544, 1.6, 12.372], [2.263, 4.514, 12.07], [9.245, 4.48, 8.441], [2.243, 1.184, 8.123], [7.773, 6.522, 7.808], [9.146, 6.465, 11.826], [4.432, 7.436, 11.593], [9.147, 3.828, 6.932], [1.614, 5.299, 5.674], [4.381, 6.897, 14.485], [8.038, 7.598, 5.471], [1.598, 0.23, 5.721], [6.657, 4.666, 9.068], [1.607, 3.85, 6.479], [4.051, 5.562, 8.991], [10.165, 6.702, 6.837], [6.602, 9.758, 5.95], [7.328, 0.941, 11.13], [1.216, 6.734, 6.397], [0.424, 9.539, 12.382], [6.201, 9.801, 14.527], [5.084, 9.87, 9.839], [2.69, 1.112, 6.554], [6.527, 9.682, 16.176], [10.142, 2.031, 16.772], [9.533, 9.402, 11.559], [4.361, 8.789, 10.759], [1.591, 0.182, 12.341], [8.066, 5.465, 8.988], [5.657, 6.792, 15.476], [8.661, 0.25, 11.778], [8.619, 6.443, 6.435], [5.19, 9.317, 8.322], [2.451, 5.576, 8.745], [8.099, 9.102, 6.101], [5.607, 3.763, 23.504], [4.138, 7.264, 24.891], [2.842, 2.017, 25.266], [4.209, 1.984, 21.083], [5.284, 9.014, 25.317], [4.274, 9.002, 21.607], [4.325, 4.038, 19.32], [8.137, 3.765, 23.314], [4.675, 1.863, 17.95], [6.724, 5.514, 23.795], [1.473, 2.017, 23.791], [1.763, 3.823, 19.68], [7.028, 5.723, 21.422], [2.05, 9.193, 17.893], [1.474, 9.016, 23.789], [0.39, 5.453, 19.964], [10.535, 2.014, 25.318], [0.675, 8.803, 19.658], [8.425, 5.262, 15.753], [2.843, 9.018, 25.264], [2.841, 5.52, 25.265], [4.137, 0.264, 24.894], [8.397, 3.716, 21.166], [6.857, 3.687, 19.739], [3.095, 3.796, 21.201], [4.131, 10.272, 19.531], [3.385, 8.146, 15.032], [9.895, 8.915, 17.934], [2.96, 0.175, 21.239], [2.888, 7.266, 23.307], [1.821, 7.103, 19.692], [5.282, 5.513, 25.316], [1.358, 0.18, 20.006], [8.092, 5.516, 25.27], [9.754, 3.744, 19.634], [0.333, 5.403, 16.215], [0.357, 3.766, 23.505], [7.042, 9.03, 21.713], [0.358, 7.266, 23.504], [10.536, 9.015, 25.317], [9.388, 7.265, 24.897], [9.387, 0.843, 19.126], [9.565, 1.978, 21.412], [5.669, 2.035, 19.753], [9.52, 5.471, 21.482], [9.28, 0.292, 17.187], [4.136, 3.763, 24.895], [8.138, 0.265, 23.312], [9.797, 7.209, 19.796], [8.094, 2.017, 25.271], [8.139, 7.264, 23.312], [0.524, 2.074, 19.84], [9.849, 5.868, 17.86], [6.725, 2.016, 23.796], [1.776, 8.868, 21.613], [1.748, 2.076, 21.623], [6.996, 2.004, 21.617], [2.887, 0.266, 23.308], [5.609, 0.266, 23.504], [9.39, 0.264, 24.895], [0.359, 0.265, 23.5], [1.473, 5.517, 23.791], [3.177, 7.21, 21.221], [5.284, 2.014, 25.321], [6.725, 9.015, 23.794], [8.368, 0.366, 21.092], [5.611, 7.264, 23.503], [9.387, 3.765, 24.898], [8.093, 9.018, 25.269], [8.463, 7.403, 21.284], [2.885, 3.766, 23.31], [10.535, 5.516, 25.319], [5.698, 9.023, 20.142], [6.842, 5.875, 18.034], [4.922, 1.503, 14.867], [0.243, 6.277, 12.137], [7.414, 0.618, 16.279], [10.596, 3.967, 14.718], [6.44, 5.151, 16.206], [8.498, 7.344, 17.992], [1.104, 1.454, 13.236], [6.541, 3.689, 14.622], [0.674, 7.185, 15.534], [3.138, 3.44, 17.691], [8.741, 2.11, 14.192], [8.352, 5.424, 12.773], [6.847, 1.504, 14.323], [1.737, 5.475, 21.656], [1.501, 8.872, 15.999], [4.938, 7.634, 13.121], [10.603, 10.295, 15.637], [4.697, 4.144, 16.467], [4.304, 5.436, 21.42], [4.152, 10.084, 14.47], [1.872, 4.92, 17.256], [9.568, 9.243, 21.098], [2.701, 0.079, 15.766], [5.072, 9.701, 16.854], [7.372, 7.914, 19.551], [4.103, 3.456, 14.598], [3.427, 0.254, 17.712], [4.755, 7.271, 19.717], [7.629, 8.622, 16.672], [3.753, 5.438, 14.219], [8.633, 4.091, 14.142], [0.699, 1.94, 15.089], [2.501, 2.814, 15.653], [5.744, 5.486, 19.837]]}, "run_times": ["melt and quench of 2 cells with the learned potential PET-MAD, 64 runs (180 atoms): 2,368 to 6,278 s each on 4 vCPUs (AMD EPYC, Intel Xeon).", "r²SCAN relaxation, 126 runs (180 atoms): 95 to 953 s each on 16 vCPUs (AMD EPYC, Intel Xeon).", "HSE06 single point, 4 runs (180 atoms): 495 to 912 s each on 16 vCPUs (AMD EPYC, Intel Xeon)."]}